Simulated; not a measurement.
{"formula": "InSn2Se4", "space_group": "I-42d", "property": "electric field gradients and quadrupole couplings", "method": {"name": "r²SCAN+rVV10", "program": "dft", "known_error": "In our tests on 74 crystals, 83 quadrupole couplings of various elements lay typically 10% from the measured ones, and within 25% four times in five, though small ones can be far off."}, "notes": ["The gradients are for atoms at rest. Vzz is the tensor's principal value of largest size. A coupling is the size of eQVzz/h, for the isotope's tabulated quadrupole moment Q (Stone, IAEA, INDC(NDS)-0833, 2021).", "Spin–orbit coupling is left out, which can move the gradients at and beside In and Sn. In our tests it moved some heavy elements' by next to nothing, and Bi's in Bi₂Se₃ by over half."], "caution": "Some of these results are doubtful; see the notes after them.", "values": {"sites": {"In": {"Vzz_1e21_V_per_m2": 13.6, "asymmetry": 0.0, "Vzz_axis": "along c", "isotope": "115In", "quadrupole_coupling_size_MHz": 254, "highest_NQR_line_MHz": 42.3}, "Sn": {"Vzz_1e21_V_per_m2": 2.1, "asymmetry": 0.95}, "Se": {"Vzz_1e21_V_per_m2": -16.5, "asymmetry": 0.53}}}, "structure": {"cell": {"a": 9.883, "c": 8.018}, "sites": [["In", "4a", 0, 0, 0], ["Sn", "8d", 0.2725, 0.25, 0.125], ["Se", "16e", 0.0356, 0.2469, 0.8804]], "relaxed_in": "r²SCAN+rVV10", "starting_structure": "a calculated one from the Alexandria database"}, "ground_state": {"method": "r²SCAN+rVV10", "program": "dft", "energy_above_hull_meV_per_atom": 71, "magnetic_order": "none"}, "notes_on_the_results": {"notes": ["By Löwdin's projections, In's p orbital along the axis of Vzz holds 0.45 electrons, and the two across it 0.55 each on average. These counts move charge from anions to cations, so they compare only between sites with like neighbours, and to about 0.03 electron. In our tests an imbalance of under 0.2 electron followed the gradient poorly.", "At Sn and Se, a coarser mesh of k-points may change the gradient by up to a quarter, or by 0.04 × 10²¹ V/m² where it is small.", "Where the asymmetry is near 1, Vzz's sign and axis say little."]}, "run_times": {"this_property": ["r²SCAN+rVV10 single point with electric field gradients, 2 runs (14 atoms): 14 s (6×6×6 k-mesh) and 23 s (8×8×8 k-mesh) on 16 vCPUs (AMD EPYC).", "r²SCAN+rVV10 single point (14 atoms, 6×6×6 k-mesh): 29 s on 16 vCPUs (AMD EPYC).", "Together these used 18 vCPU-minutes."]}}